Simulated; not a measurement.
{"formula": "CaYbNBr", "space_group": "R3m", "property": "relaxed structure and formation energy", "method": {"name": "r²SCAN", "program": "dft", "known_error": "On compounds other than oxides and halides in our tests, it missed measured formation enthalpies by 0.06 eV per atom and volumes by 1.6% on average. Its competing phases and elements may have used any of our builds. Put on one zero, their energies agreed within 0.13 meV per atom in nine of ten, but about one magnetic run in fifty ended in another state."}, "notes": ["A learned potential took the relaxation's first steps, and DFT finished it. No distortion of lower symmetry was looked for, except any that an order of spins or orbitals brings, so the crystal may be unstable against one.", "The hull is built from a list of measured and predicted phases of these elements, in the same method. Most of those were relaxed by a learned potential and then loosely by DFT, which in a few left the potential's cell as it was.", "The formation energy is relative to fcc Ca, fcc Yb, N₂ molecules and solid Br₂.", "Our list of phases has no other structure of this formula, so none was compared.", "r²SCAN binds trivalent Yb too weakly, by about 0.6 eV for each Yb atom beyond its usual error, and divalent YbCl₂ by 0.4, in our tests against measurement."], "caution": "Some of these results are doubtful; see the notes after them.", "values": {"formation_energy_eV_per_atom": -1.656, "energy_above_hull_meV_per_atom": 32, "cohesive_energy_eV_per_atom": 4.21, "band_gap_eV": 0.1, "gap_is_direct": false, "least_direct_gap_eV": 0.12, "density_g_per_cm3": 6.41, "volume_Å3_per_atom": 19.88, "magnetic_order": "none", "formation_energy_with_spin_orbit_eV_per_atom": -1.648, "band_gap_with_spin_orbit_eV": 0.0, "states_at_fermi_level_with_spin_orbit_per_eV_per_atom": null, "dimensions_of_bonding": 3, "is_polar": true, "nearest_neighbours_Å": {"Yb–N": 2.41, "Ca–N": 2.48, "Ca–Br": 3.04}, "neighbours": {"Ca": "3 N at 2.48 Å and 3 Br at 3.04 Å [CaN₃Br₃ octahedron, angles 74 to 95°]", "Yb": "3 N at 2.41 Å and 3 Br at 3.06 Å [YbN₃Br₃ octahedron, angles 73 to 99°]", "N": "3 Yb at 2.41 Å and 3 Ca at 2.48 Å", "Br": "3 Ca at 3.04 Å and 3 Yb at 3.06 Å"}, "shortest_distances_of_other_pairs_Å": {"Ca–Yb": 3.24, "Ca–Ca": 3.66, "Yb–Yb": 3.66}, "lowest_mixture_of_other_formulas": [{"formula": "Yb4N3Br", "space_group": "P6_3/mmc", "share_of_atoms": 0.5, "formation_energy_eV_per_atom": -1.686, "structure_is_by_analogy": true}, {"formula": "Ca2NBr", "space_group": "R-3m", "share_of_atoms": 0.25, "formation_energy_eV_per_atom": -1.641, "structure_is_from": "the Materials Project"}, {"formula": "CaBr2", "space_group": "R-3m", "share_of_atoms": 0.188, "formation_energy_eV_per_atom": -2.313, "structure_is_from": "Alexandria"}, {"formula": "Ca", "share_of_atoms": 0.062}], "energy_above_that_mixture_meV_per_atom": 32}, "structure": {"cell": {"a": 3.66, "c": 20.568}, "sites": [["Ca", "3a", 0, 0, 0], ["Yb", "3a", 0, 0, 0.4524], ["N", "3a", 0, 0, 0.7296], ["Br", "3a", 0, 0, 0.2269]], "relaxed_in": "r²SCAN", "before_relaxation": {"source": "a calculated one from the Open Quantum Materials Database", "space_group": "R3m", "cell": {"a": 3.673, "c": 20.592}, "sites": [["Ca", "3a", 0, 0, 0], ["Yb", "3a", 0, 0, 0.4514], ["N", "3a", 0, 0, 0.7269], ["Br", "3a", 0, 0, 0.2254]]}}, "notes_on_the_results": {"notes": ["The values with spin–orbit coupling rest on a further run, with no atom moved. All the others leave it out. The states vary steeply with energy near the Fermi level, so their average can be far from the density at that level itself.", "With a gap as narrow as this crystal's, r²SCAN can put the wrong valley lowest, as it does in Ge.", "Through its 3 N and 3 Br, Ca shares edges with 6 Ca and 6 Yb, and corners with 6 Yb. Through its 3 N and 3 Br, Yb shares edges with 6 Ca and 6 Yb, and corners with 6 Ca.", "The CaBr₂ in the mixture lies 8 meV per atom below a measured form, which is in space group Pnnm (COD 4031227).", "No moments survive from a start with parallel spins.", "The band gap is indirect, from a point near k = (0.18, 0, 0.56) to the zone-boundary point k = (0, 0.5, 1). The least direct gap lies at the zone-boundary point k = (0, 0.5, 1). r²SCAN puts ytterbium's filled 4f states too high, so the real gap may be much wider than r²SCAN's. Here k is in the reciprocal axes of the conventional cell.", "With spin–orbit coupling any gap is at most 0.01 eV."]}, "run_times": {"relaxation_and_ground_state": ["The learned potential PET-MAD, first guess at the structure, which DFT may not use (4 atoms): 12 s on 4 vCPUs (Intel Xeon).", "r²SCAN single point, 5 runs (4 atoms): from 5 s (196 k-points, light settings) to 10 s (512 k-points) on 4 vCPUs (Intel Xeon), summing to 38 s.", "r²SCAN relaxation (4 atoms, 256 k-points, 6 steps): 14 s on 4 vCPUs (Intel Xeon).", "r²SCAN single point (4 atoms, 196 k-points, spin-polarised, light settings): 20 s on 4 vCPUs (Intel Xeon).", "r²SCAN single point with band energies, 2 runs (4 atoms, 338 k-points): 8 s (bands at 30 k-points) and 14 s (bands at 181 k-points) on 4 vCPUs (Intel Xeon).", "r²SCAN+SOC single point with band energies (4 atoms, 196 k-points, bands at 10 k-points): 12 s on 4 vCPUs (Intel Xeon).", "r²SCAN+SOC single point with density of states (4 atoms, 2,048 k-points): 34 s on 16 vCPUs (AMD EPYC).", "Together these used 17 vCPU-minutes."]}}